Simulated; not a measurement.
{"formula": "Cs2CdSnI6", "space_group": "Fm-3m", "property": "effective masses", "method": {"name": "r²SCAN+rVV10 without spin–orbit coupling or phonons, as the bare bands' conductivity masses, averaged over each edge's carriers at 300 K", "program": "The DFT code and BoltzTraP2 26.3.1", "known_error": "In our tests against HSE06 with spin–orbit coupling, r²SCAN's mean masses were 8% off for the electrons of 12 semiconductors and 13% off for the holes of nine, which were mostly too light."}, "notes": ["The distance to the next band is the least at one k-point, among the states within 0.1 eV of the edge.", "Spin–orbit coupling on its heavy atoms can change the masses markedly."], "caution": "The crystal's structure or ground state is in some doubt; see the notes after the results.", "structure": {"cell": {"a": 12.074}, "sites": [["Cs", "8c", 0.25, 0.25, 0.25], ["Cd", "4a", 0, 0, 0], ["Sn", "4b", 0.5, 0.5, 0.5], ["I", "24e", 0.245, 0, 0]], "relaxed_in": "r²SCAN+rVV10", "starting_structure": "a calculated one from the Alexandria database"}, "values": {"electron_mass_mₑ": 0.2, "electron_density_of_states_mass_mₑ": 0.5, "effective_density_of_conduction_states_at_300_K_per_cm3": 8.8e+18, "conduction_bottom_at": "L", "distance_to_the_next_conduction_band_eV": 2.9, "hole_mass_mₑ": 0.45, "hole_density_of_states_mass_mₑ": 1.7, "effective_density_of_valence_states_at_300_K_per_cm3": 5.4e+19, "valence_top_at": "X", "distance_to_the_next_valence_band_eV": 0.83}, "ground_state": {"method": "r²SCAN+rVV10", "program": "dft", "energy_above_hull_meV_per_atom": 31, "magnetic_order": "none"}, "notes_on_the_results": {"notes": ["The remaining notes are on the crystal's structure and ground state.", "At its size, the gap in r²SCAN+rVV10 is typically 20 to 40% too narrow, by our tests, and can be under half the real one."]}, "run_times": {"this_property": ["r²SCAN+rVV10 single point with band energies (10 atoms, 3×3×3 k-mesh, bands at 10 k-points): 13 s on 4 vCPUs (Intel Xeon).", "r²SCAN+rVV10 single point with band energies, 5 runs (10 atoms, 3×3×3 k-mesh): from 17 s (bands at 58 k-points) to 33 s (bands at 320 k-points) on 16 vCPUs (Intel Xeon), summing to 1.9 min.", "BoltzTraP2, band interpolation and Boltzmann transport (10 atoms, 2 bands, 403 irreducible k-points): 5 s on 4 vCPUs (AMD EPYC).", "Together these used 32 vCPU-minutes."]}}